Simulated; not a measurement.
{"formula": "ScMg2Pd2Ga", "space_group": "Pmc2_1", "property": "optical response and colour of a metal", "method": {"name": "r²SCAN", "program": "dft", "known_error": "In our tests on 21 metals, its reflectance near 633 nm missed the measured one by 4 percentage points in the median, but by 19 to 28 in copper, TiN and AuAl₂, and in an earlier test by 38 in VN."}, "notes": ["The spectrum is that of independent particles, without local fields or spin–orbit coupling. The free electrons' damping isn't calculated, but taken as 0.1 eV. The transitions between bands are smeared by 0.1 eV, and their lifetimes, which would smooth peaks and dips, are left out.", "A reflectance is a flat surface's at normal incidence, and the colour is that of its mirror reflection in daylight. They and ε are means over polarisations. The film is free-standing and has that mean ε, and the sunlight is AM1.5G. The sphere is far smaller than the wavelength, and a value for a range is a mean over photon energy.", "The lowest plasmon is taken as the first energy at which ε₁ rises through zero with an ε₂ under 2, or under 5 if that zero is sharp. The strongest peak of energy loss can lie far higher. Over 8 eV ε₁ often grazes zero, so the plasmon can be many eV wide, and another zero could have counted. Its energy hasn't been tested against measurement."], "structure": {"cell": {"a": 3.816, "b": 8.299, "c": 6.806}, "sites": [["Sc", "2a", 0, 0.0775, 0], ["Mg", "2a", 0, 0.3172, 0.4009], ["Mg", "2b", 0.5, 0.4208, 0.0766], ["Pd", "2a", 0, 0.3707, 0.7874], ["Pd", "2b", 0.5, 0.1067, 0.2979], ["Ga", "2b", 0.5, 0.1862, 0.6775]], "relaxed_in": "r²SCAN", "starting_structure": "a calculated one from the Alexandria database"}, "values": {"unscreened_plasma_energy_of_free_electrons_eV": 4.15, "least_unscreened_plasma_energy_over_polarisations_eV": 3.52, "polarisation_of_plasmon_and_onset": "along a", "lowest_plasmon_eV": 11.51, "interband_onset_eV": null, "reflectance_percent": {"450 nm": 55, "550 nm": 62, "633 nm": 64, "650 nm": 64}, "permittivity_at_633_nm": {"ε1": -9.0, "ε2": 18}, "interband_ε2": {"0.5 eV": 110, "0.75 eV": 63, "1 eV": 38, "1.25 eV": 27, "1.5 eV": 24, "2 eV": 17, "3 eV": 9.9, "5 eV": 4.8}, "plasmonic_quality_−ε1/ε2_at_633_nm": 0.49, "colour_CIELAB": {"L*": 83, "a*": -1, "b*": 5, "C*": 5}, "sunlight_absorbed_by_an_opaque_piece_percent": 33, "daylight_through_a_10_nm_film_percent": 26, "width_of_hyperbolic_range_eV": 0.0, "absorption_of_a_small_sphere_in_water_um2_per_um3": {"400 to 700 nm": 20, "700 to 1350 nm": 4.6}, "mean_interband_ε2_from_800_to_2500_nm": 48}, "ground_state": {"method": "r²SCAN", "program": "dft", "energy_above_hull_meV_per_atom": 55, "magnetic_order": "none"}, "notes_on_the_results": {"notes": ["The free electrons' plasma energy is 4.15 eV (4.5 along a, 3.5 along b and 4.4 along c). The plasmon is given for light polarised along a, where the crystal conducts best. With the transitions between bands, the lowest plasmon lies at 11.51 eV, where that polarisation's ε₁ rises through zero and ε₂, with the free electrons' part, is 1.2.", "For light polarised along a, the ε₂ of the transitions between bands is already over 1 at 0.3 eV, the lowest energy that is looked at, so no onset is given. A clear window, in which it stays under 1 just above the plasmon, is looked for only where the plasmon lies under 5 eV.", "At 633 nm, depending on the polarisation, it reflects 61% along a, 63% along b and 67% along c, a contrast of 5 points by the unrounded values.", "The absorption of a small sphere of it in water has no strong, clear peak between 0.5 and 5 eV, but rises to 111 μm² per μm³ by 5 eV. The sphere's plasmon needs ε₁ near −3.5 and a small ε₂."]}, "run_times": {"this_property": ["r²SCAN single point with independent-particle optics (12 atoms, 270 k-points, 135-point k-mesh for the optics, 176 bands, k·p interpolation between the k-points): 3.9 min on 4 vCPUs (Intel Xeon)."]}}